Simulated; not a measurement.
{"material": "amorphous In₅₁Sn₃₆Ga₁₃ oxide", "family": "amorphous oxide semiconductors", "design": {"base": "In", "second": "Ga", "second_percent": 13, "third": "Sn", "third_percent": 36, "fourth": null, "fourth_percent": 0}, "nominal_atomic_percent": {"Ga": 4.85, "In": 19.03, "O": 62.69, "Sn": 13.43}, "method": "One cell of this glass, which learned potentials quenched from the melt and DFT then relaxed. One cell's values scatter about the glass's. Springs kept the hot anions from pairing. So fast a quench leaves more disorder than a real glass has, and the composition may really crystallise or unmix. VASP then calculated the cells in r²SCAN+rVV10 at one k-point, without spin. A cell counts as relaxed if no force is over 0.15 eV/Å. A learned potential proposes how the ions follow a strain or a field, and directions in which it slides are pinned. That can leave one cell's modulus a fifth too high. The moduli are Voigt's averages, an upper bound. Neighbours are counted within 1.32 times the cation's usual distance to its three nearest anions, and their means are over the cations. The mean bond length averages each kind of bond's median. The formation energy is from the elements' crystals and molecules, whose runs had their own cutoff and k-meshes, with no correction. The electrons' responses are plain r²SCAN's. ε∞ is from our DFT code, by perturbation theory on a 3×3×3 mesh, with the cells as VASP had relaxed them. The ions' part of κ is VASP's, with Born charges from a finite field at one k-point. The spectrum is VASP's, of independent electrons on a 3×3×3 mesh, with the empty bands raised by HSE06's shift. Tauc's line is fitted where α is 30,000 to 200,000 per cm, and no gap is given where it ends well below the cells' lowest transitions. The index is at 633 nm, from our DFT code's ε∞, with that spectrum's dispersion.", "check_against_measurements": {"summary": "Against measurements on dense films and bulk glasses of oxides and oxynitrides, this method's mean error, and its root-mean-square error in a change, were: density 1% low and 5% (45 cases); Young's modulus 18% low and 21% (29 cases); index 1% high and 3% (34 cases); dielectric constant κ 3% low and 37% (76 cases); Tauc gap 13% low and 23% (31 cases, and 1 with no value). Over amorphous materials of all sorts, they were 1% high and 2% for 50 bond lengths, and 1% high and 13% for 53 coordination numbers. No formation energy or thermal conductivity was compared. Those cases had ε∞ from VASP's finite field at one k-point, so the index and κ with our DFT code's ε∞ haven't been compared with measurements.", "properties": {"density": {"bar": "met", "least_change_taken_as_resolved": "12%"}, "Young's modulus": {"bar": "missed, with an error in a change of 21% (23% among films), against a bar of 11% and 64% for predicting no change", "least_change_taken_as_resolved": "26%"}, "refractive index": {"bar": "missed, with an error in a change of 4.1% among films, against a bar of 3.5% and 19% for predicting no change", "least_change_taken_as_resolved": "7%"}, "dielectric constant κ": {"bar": "missed, with an error in a change of 37% (45% among films), against a bar of 15% and 90% for predicting no change", "least_change_taken_as_resolved": "57%"}, "mean bond length": {"bar": "missed, with an error in a change of 2.7% among films, against a bar of 2% and 22% for predicting no change", "least_change_taken_as_resolved": "4%"}, "mean coordination number": {"bar": "missed, with an error in a change of 13% (15% among films), against a bar of 10% and 69% for predicting no change", "least_change_taken_as_resolved": "17%"}}}, "atoms_in_the_cell": {"Ga": 5, "In": 19, "O": 64, "Sn": 14}, "density_g_per_cm3": 6.678, "youngs_modulus_gpa": 135.042, "mean_coordination": 5.842, "mean_bond_length_angstrom": 2.107, "formation_energy_ev_per_atom": -1.823, "static_dielectric_constant": 17.065, "refractive_index": 2.136, "bulk_modulus_gpa": 129.539, "shear_modulus_gpa": 50.911, "electronic_dielectric_constant": 4.326, "hse06_gap_between_levels_at_gamma_ev": 2.159, "failures": [], "structure_from_the_learned_potential": {"cubic_cell_side_angstrom": 10.927, "positions_angstrom": {"Ga": [[2.594, 1.824, 6.123], [8.675, 1.693, 8.328], [6.207, 3.156, 9.357], [1.063, 1.645, 10.27], [4.482, 2.565, 1.155]], "In": [[6.658, 0.935, 6.273], [7.529, 4.158, 6.226], [8.111, 6.197, 9.343], [5.888, 5.83, 0.843], [0.007, 3.699, 7.985], [7.549, 6.124, 3.548], [3.946, 9.974, 1.379], [10.088, 1.45, 5.561], [10.028, 0.452, 2.227], [9.846, 9.423, 7.227], [7.208, 7.618, 6.33], [3.878, 0.688, 9.261], [1.695, 9.986, 4.706], [6.691, 0.466, 0.562], [4.154, 7.508, 3.973], [7.053, 9.772, 3.819], [0.081, 5.89, 0.082], [2.046, 4.806, 5.652], [4.769, 4.059, 4.297]], "O": [[7.195, 4.33, 10.534], [0.122, 5.171, 5.125], [8.631, 3.785, 4.146], [0.2, 7.568, 6.822], [4.755, 4.009, 8.486], [3.25, 1.126, 1.372], [8.411, 6.061, 5.58], [8.705, 9.763, 2.506], [3.216, 6.374, 6.484], [9.633, 6.317, 3.216], [6.979, 5.51, 7.812], [3.5, 3.388, 5.84], [5.4, 7.916, 7.469], [2.427, 2.538, 9.357], [6.293, 2.7, 5.0], [4.34, 4.31, 0.353], [0.461, 1.781, 1.055], [3.525, 0.622, 7.158], [2.544, 1.043, 4.442], [7.838, 1.815, 9.982], [5.212, 1.895, 10.355], [0.867, 7.281, 9.569], [10.351, 2.173, 9.435], [3.246, 8.817, 5.472], [1.343, 3.898, 2.905], [2.658, 8.974, 8.223], [3.609, 6.307, 9.084], [0.187, 10.631, 5.957], [3.641, 3.336, 2.652], [8.847, 8.676, 5.425], [0.984, 10.638, 2.74], [4.976, 10.101, 10.463], [10.699, 2.039, 3.629], [3.183, 5.626, 3.992], [6.294, 7.105, 10.095], [7.715, 9.749, 10.639], [5.894, 10.125, 2.128], [0.626, 8.251, 4.038], [5.998, 1.909, 1.963], [4.254, 6.592, 1.894], [9.845, 4.419, 1.319], [5.708, 10.511, 8.108], [8.545, 1.854, 1.579], [8.025, 8.248, 8.194], [6.385, 4.545, 2.796], [9.748, 4.702, 9.501], [6.265, 7.754, 4.351], [1.601, 4.965, 7.989], [5.701, 5.359, 5.678], [10.648, 9.123, 0.822], [8.06, 0.847, 4.332], [8.619, 0.377, 7.073], [2.366, 8.867, 0.488], [1.762, 4.63, 0.17], [9.281, 7.004, 10.783], [0.924, 2.554, 6.436], [5.78, 10.216, 5.481], [3.039, 8.987, 2.983], [7.28, 7.211, 1.778], [6.889, 2.495, 7.714], [1.992, 0.132, 9.94], [1.163, 6.535, 1.825], [10.478, 10.049, 9.034], [9.253, 2.998, 6.939]], "Sn": [[10.229, 7.105, 5.036], [10.377, 4.335, 3.306], [4.277, 9.618, 6.9], [4.929, 5.839, 7.535], [6.355, 8.95, 9.309], [1.961, 7.092, 7.904], [1.099, 9.272, 9.911], [9.009, 3.218, 10.924], [1.204, 8.534, 2.118], [3.073, 4.418, 9.596], [8.655, 8.474, 0.98], [1.801, 1.825, 2.702], [2.745, 5.192, 1.968], [7.384, 2.501, 3.244]]}}, "structure_relaxed_by_dft": {"cubic_cell_side_angstrom": 10.906, "positions_angstrom": {"Ga": [[2.595, 1.825, 6.11], [8.653, 1.668, 8.318], [6.187, 3.159, 9.34], [1.054, 1.643, 10.243], [4.475, 2.559, 1.142]], "In": [[6.616, 0.929, 6.275], [7.522, 4.145, 6.219], [8.107, 6.186, 9.314], [5.872, 5.827, 0.832], [0.007, 3.693, 7.962], [7.52, 6.115, 3.546], [3.947, 9.94, 1.384], [10.06, 1.451, 5.546], [9.996, 0.46, 2.242], [9.819, 9.408, 7.209], [7.193, 7.606, 6.313], [3.863, 0.682, 9.247], [1.688, 9.967, 4.704], [6.683, 0.462, 0.553], [4.14, 7.489, 3.981], [7.044, 9.75, 3.815], [0.085, 5.88, 0.084], [2.034, 4.796, 5.646], [4.761, 4.053, 4.287]], "O": [[7.19, 4.318, 10.522], [0.109, 5.16, 5.124], [8.614, 3.771, 4.152], [0.207, 7.562, 6.804], [4.732, 3.996, 8.45], [3.236, 1.115, 1.364], [8.404, 6.051, 5.589], [8.694, 9.741, 2.507], [3.218, 6.363, 6.465], [9.606, 6.312, 3.201], [6.958, 5.474, 7.809], [3.506, 3.393, 5.836], [5.389, 7.897, 7.457], [2.421, 2.537, 9.326], [6.274, 2.683, 4.997], [4.354, 4.305, 0.327], [0.449, 1.78, 1.054], [3.535, 0.622, 7.142], [2.552, 1.042, 4.426], [7.817, 1.792, 9.978], [5.198, 1.883, 10.328], [0.862, 7.269, 9.547], [10.321, 2.166, 9.412], [3.226, 8.787, 5.475], [1.341, 3.894, 2.907], [2.668, 8.964, 8.21], [3.607, 6.308, 9.072], [0.188, 10.62, 5.956], [3.636, 3.337, 2.64], [8.823, 8.667, 5.395], [0.977, 10.622, 2.738], [4.965, 10.064, 10.433], [10.678, 2.044, 3.623], [3.161, 5.618, 3.992], [6.278, 7.077, 10.06], [7.708, 9.718, 10.615], [5.898, 10.087, 2.113], [0.614, 8.235, 4.027], [5.98, 1.89, 1.966], [4.248, 6.581, 1.898], [9.833, 4.41, 1.317], [5.724, 10.49, 8.084], [8.532, 1.87, 1.582], [8.019, 8.228, 8.177], [6.378, 4.523, 2.785], [9.731, 4.694, 9.473], [6.248, 7.746, 4.345], [1.598, 4.962, 7.981], [5.703, 5.368, 5.652], [10.629, 9.106, 0.814], [8.052, 0.843, 4.312], [8.587, 0.357, 7.049], [2.369, 8.839, 0.484], [1.765, 4.618, 0.177], [9.262, 6.986, 10.766], [0.924, 2.563, 6.41], [5.744, 10.194, 5.454], [3.034, 8.973, 2.989], [7.259, 7.2, 1.777], [6.875, 2.492, 7.702], [1.983, 0.127, 9.913], [1.165, 6.529, 1.827], [10.455, 10.049, 9.009], [9.234, 2.987, 6.925]], "Sn": [[10.206, 7.089, 5.024], [10.353, 4.327, 3.302], [4.27, 9.596, 6.886], [4.921, 5.826, 7.519], [6.344, 8.925, 9.291], [1.961, 7.087, 7.884], [1.084, 9.255, 9.9], [8.992, 3.208, 10.905], [1.204, 8.525, 2.112], [3.065, 4.417, 9.572], [8.642, 8.452, 0.986], [1.796, 1.82, 2.694], [2.737, 5.187, 1.973], [7.363, 2.496, 3.239]]}}, "run_times": ["r²SCAN response to a field in our DFT code, 4 runs (99 to 102 atoms): 28 to 36 s each on one H100."]}